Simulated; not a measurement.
{"formula": "TiFeAs", "space_group": "P-62m", "property": "magnetic moments under pressure", "method": {"name": "r²SCAN, from cells of slightly less and more volume with the shape and atoms relaxed, at 0 K", "program": "dft", "known_error": "In our tests of r²SCAN on three strongly magnetic metals, the net moment's fall with pressure was within 12% of the measured one in two of them, but three times too small in YFe₂, and in 29 crystals whose d ln m/d ln V was 1 or more, another meta-GGA found no magnetic order in half, and typically differed by a factor of two in the rest."}, "notes": ["The remaining notes are on the crystal's structure and ground state.", "r²SCAN puts the magnetic metals Cr, Fe and Co too low in energy beside many of their compounds, so one that has been made can seem unstable, most of all where that element is among its competing phases.", "r²SCAN can give a metal moments that are too large, or that the real one lacks, and can choose the wrong order."], "caution": "The crystal's structure or ground state is in some doubt; see the notes after the results.", "structure": {"cell": {"a": 6.434, "c": 3.492}, "sites": [["Ti", "3f", 0.4066, 0, 0], ["Fe", "3g", 0.7438, 0, 0.5], ["As", "1a", 0, 0, 0], ["As", "2d", "1/3", "2/3", 0.5]], "relaxed_in": "r²SCAN", "starting_structure": "a calculated one from the Materials Project"}, "values": {"log_moment_slope_with_log_volume": 1.78, "hydrostatic_bulk_modulus_GPa": 154}, "ground_state": {"method": "r²SCAN", "program": "dft", "energy_above_hull_meV_per_atom": 28, "magnetic_order": "antiferromagnetic"}, "notes_on_the_results": {"notes": ["With 2% less and more volume (steps of 0.02 in ln V), and the shape and atoms relaxed, in the same magnetic order, the pressure changes by +3.22 and −2.92 GPa, which is a bulk modulus of 154 GPa. Each 1% of volume changes a by 0.33% and c by 0.35%.", "The integral of the spin density's size, which is 0.89 μB per atom, changes by −3.54% when squeezed and by +3.57% when stretched, so d ln m/d ln V is 1.78.", "The remaining notes are on the crystal's structure and ground state.", "A non-collinear magnetic order, of which none was calculated, is likely to be lower.", "In its magnetic order, a distortion shifts atoms by up to 0.02 Å, which is averaged out in the structure that is given."]}, "run_times": {"this_property": ["r²SCAN relaxation in a fixed cell, 6 runs (18 atoms, 360 k-points, spin-polarised): from 48 s (1 step) to 1.8 min (4 steps) on 16 vCPUs (AMD EPYC), summing to 7.4 min."]}}